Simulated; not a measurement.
{"formula": "La6Rh2N", "space_group": "P2_1/c", "property": "Bader charges", "method": {"name": "r²SCAN, with Bader's analysis of the density", "program": "our DFT code", "known_error": "In our tests on over 100 crystals, our DFT code's and VASP's mean charges of an element differed by 0.01 e in the median, and by about 0.3 e at most, in perchlorates, where our DFT code's match a calculation with all the electrons."}, "notes": ["Sites are numbered by element in the order of the structure's list, and are given only where an element's atoms differ by 0.05 e or more.", "A Bader charge is not an oxidation state: in a salt it's usually smaller, and in an alloy it also counts how the atoms share the space.", "Our own script averages the atoms' charges, and gives any maximum of the density on a bond between two like atoms of a non-metal or metalloid to those atoms.", "Electrons between the atoms, as in an electride, count as an atom's unless the density has a maximum there."], "caution": "The crystal's structure or ground state is in some doubt; see the notes after the results.", "structure": {"cell": {"a": 6.777, "b": 7.302, "c": 12.038, "beta": 122.42}, "sites": [["La", "4e", 0.1065, 0.1864, 0.4376], ["La", "4e", 0.2524, 0.6593, 0.4355], ["La", "4e", 0.3562, 0.0561, 0.2366], ["Rh", "4e", 0.1961, 0.1064, 0.7418], ["N", "2a", 0, 0, 0]], "relaxed_in": "r²SCAN", "starting_structure": "a calculated one from the Alexandria database"}, "values": {"mean_charges_e": {"La": 1.01, "Rh": -2.05, "N": -1.79}, "charges_of_unlike_sites_e": {"La1": 0.97, "La2": 1.07, "La3": 1.0}, "mean_basin_volumes_Å3": {"La": 28.0, "Rh": 32.9, "N": 15.1}, "electrons_outside_the_atoms_per_formula_unit": 0.17}, "ground_state": {"method": "r²SCAN", "program": "our DFT code", "energy_above_hull_meV_per_atom": 27, "magnetic_order": "ferromagnetic", "kind_of_order_is_decided_in_this_method": false}, "notes_on_the_results": {"notes": ["The density has maxima away from the nuclei, whose 0.17 electrons per formula unit belong to no atom.", "The remaining notes are on the crystal's structure and ground state.", "The magnetic order is undecided, since the lowest states are too close to rank with confidence. DFT often gives a metal weak moments that the real one lacks, so this one's may not be real."]}, "run_times": {"this_property": ["Our DFT code, r²SCAN single point with Bader charges (18 atoms, 200 k-points, spin-polarised): 2.6 min on 16 vCPUs (AMD EPYC)."]}}